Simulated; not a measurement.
{"formula": "VPd4Al", "space_group": "P4/mmm", "property": "magnetic ordering temperature, exchange couplings and magnons", "method": {"name": "r²SCAN linear response, with a classical Monte Carlo", "program": "The DFT code and UppASD 6.0.2"}, "notes": ["The spins are turned slightly, with all the electrons free to relax, and the energy is mapped on E = −Σ J e·e over pairs of unit vectors, so a positive J favours parallel spins.", "The model leaves out anisotropy, which can hold a collinear order against a small gain.", "The Curie–Weiss temperature is much rougher than an ordering temperature, and can have the wrong sign where couplings compete.", "A coupling's neighbours are the number of such pairs that an atom of its first site has, on average.", "The remaining notes are on the crystal's structure and ground state.", "r²SCAN can give a metal moments that are too large, or that the real one lacks, and can choose the wrong order."], "caution": "Some of these results are doubtful; see the notes after them.", "values": {"neel_temperature_K": null, "mean_field_temperature_K": null, "curie_weiss_temperature_K": 63, "model_keeps_the_order": false, "magnon_bandwidth_meV": null, "mean_spins_with_what_they_induce_μB": {"V": 2.3}, "chief_couplings": [{"pair": "V–V", "distance_Å": 2.82, "neighbours": 2, "spins": "parallel", "J_meV": 34.5}, {"pair": "V–V", "distance_Å": 2.82, "neighbours": 2, "spins": "opposed", "J_meV": -33.1}, {"pair": "V–V", "distance_Å": 3.99, "neighbours": 4, "spins": "opposed", "J_meV": -1.3}, {"pair": "V–V", "distance_Å": 5.64, "neighbours": 2, "spins": "parallel", "J_meV": -8.5}, {"pair": "V–V", "distance_Å": 5.64, "neighbours": 2, "spins": "parallel", "J_meV": 6.2}, {"pair": "V–V", "distance_Å": 12.61, "neighbours": 16, "spins": "half opposed", "J_meV": 0.47}, {"pair": "V–V", "distance_Å": 12.61, "neighbours": 8, "spins": "parallel", "J_meV": -0.04}]}, "structure": {"cell": {"a": 2.822, "c": 10.916}, "sites": [["V", "1a", 0, 0, 0], ["Pd", "2g", 0, 0, 0.3521], ["Pd", "2h", 0.5, 0.5, 0.1633], ["Al", "1d", 0.5, 0.5, 0.5]], "relaxed_in": "r²SCAN", "starting_structure": "a calculated one from the Alexandria database"}, "ground_state": {"method": "r²SCAN", "program": "dft", "energy_above_hull_meV_per_atom": 47, "magnetic_order": "antiferromagnetic"}, "notes_on_the_results": {"notes": ["With all its spins parallel, the crystal lies 53 meV per spin above this order in r²SCAN, which is far more than in the model. So its spins don't follow the model, and none of these values can be relied on.", "In this calculation it is a metal.", "All of one atom's couplings add up to: V +148 meV. In such a sum each counts as positive where it favours this order. The model fades them out between 12 and 24 Å, and each sum is of the faded ones, though the chief couplings are given whole. Pairs that the crystal's symmetry relates have different couplings in this order, which no Heisenberg model on a rigid lattice would give. One cause may be that the order strains the cell, so that the pairs' lengths differ from those listed by up to 0.03 Å. The couplings are therefore averaged for all but the magnons, and then add up to: V +11.5 meV. In the model, parallel spins lie 2.4 meV per spin below this order, with the structure held.", "Cooled in UppASD, the model ends in another collinear order, 2.4 meV per spin below this order. That gain is 29.5% of the cooled state's energy. In that state the V–V pairs at 3.99 Å that are opposed in this order have a mean cosine of +1.00, and the V–V pairs at 13.52 Å that are opposed in this order have a mean cosine of +1.00.", "In a classical Monte Carlo (UppASD) the cooled state orders at 52 K, against 63 K in mean field. Since that state isn't the collinear order that was calculated, neither of its temperatures is given as a value. Couplings from small turns may not hold so far from the calculated order, so they suggest only that turning some spins would lower it.", "The response is on a k-mesh of 486 points, with a smearing of 0.1 eV.", "A metal's distant couplings converge slowly. In our test on 142 metals of up to 16 atoms, by the force theorem, a k-mesh 1.5 times as fine, with the couplings faded out by 36 Å, changed the mean-field temperature by a median 1%. It changed those stiffnesses and magnon speeds that we would give as values by a median 3%, and one in ten by over 14%, and it reversed the order's stability against small turns in 9 of the metals.", "The remaining notes are on the crystal's structure and ground state.", "In its magnetic order, a distortion strains the crystal by up to 0.3%, which is averaged out in the structure that is given."]}, "run_times": {"this_property": ["r²SCAN single point (12 atoms, 80 k-points, spin-polarised, light settings): 15 s on 4 vCPUs (Intel Xeon).", "r²SCAN single point with exchange couplings (12 atoms, 486 k-points, spin-polarised): 18 min on 8 vCPUs (Intel Xeon).", "UppASD, classical Heisenberg Monte Carlo temperature scan with the model's ground state and spin waves (2 spins and 652 couplings per cell, supercells of some thousands of spins): 7.7 min on 2 vCPUs (AMD EPYC).", "Together these used 2.7 vCPU-hours."]}}